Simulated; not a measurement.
{"reaction": "GaH2(tBu) → GaH + isobutane", "what": "Reductive elimination of H–tBu from (tert-butyl)dihydridogallium, in the gas", "ligands": {"tBu": "tert-butyl"}, "about": "Each species is calculated as one uncharged molecule in vacuum, in its lowest form found, whatever its form in a real solid, liquid or vapour. Molecules are chosen to fill series, and some have never been made.", "series": ["Reductive elimination of H–tBu from MH2(tBu), in the gas", "Reductive elimination of H–X from GaH2X, in the gas"], "method": {"program": "The DFT code, in Gaussian basis sets, with all electrons and scalar relativity (X2C).", "structures": "Shapes, conformers and spins were searched with the learned potential OrbMol-v2. The lowest few of each spin were then relaxed in PBE0-D3(BJ), which also gave the harmonic vibrations. That used x2c-TZVPPall on C and H, and the energies' basis on other atoms.", "energies": "Single points on those structures, each with a search for lower electronic states, in x2c-TZVPPall (quadruple zeta from K on) with added diffuse functions, and with no counterpoise correction. Open shells are unrestricted, and so is a singlet where that lowers it. Each species has the spin that is lowest in ωB97M-V, which is the main method. ωB97M(2) is a double hybrid.", "CCSD(T)": "On restricted Hartree–Fock orbitals, in x2c-TZVPPall, plus MP2's change on going to x2c-QZVPPall with added diffuse functions. Hf to Hg instead have cc-pwCVTZ-PP and cc-pwCVQZ-PP, with core potentials. The valence is correlated, with any shells just under it, and the rest is frozen. It isn't extrapolated to a complete basis.", "thermal_terms": "An ideal gas at 1 bar, of rigid rotors with PBE0-D3(BJ)'s unscaled harmonic vibrations. The entropy of modes under about 100 cm⁻¹ is damped by Grimme's formula. Only one conformer counts, so entropies and free energies of floppy molecules are rough. All the methods share these terms, and the spin–orbit shift.", "charges_and_bond_orders": "Intrinsic charges and spin populations come from the DFT code's own form of intrinsic atomic orbitals, and bond orders are Wiberg–Mayer indices in similar orbitals.", "spin_orbit_coupling": "Only degenerate radicals' first-order lowering is counted, from their PBE0 orbitals, or for a free atom from the DFT code's built-in PBE atom."}, "check_against_measurements": "This reaction counts as unchecked, as the check had too few cases like it. On 16 measured enthalpies of reductive elimination (of H2, CH4, SiH4 or a halogen, mostly from groups 13 and 14), ωB97M-V is off by a mean of 11 kJ/mol (3.7%), and passes the marks that were set beforehand.", "check_of_the_search": "Of 139 random reactions that were searched again, with 2.5 times the effort and other random starts, 0 of 263 species and 2 of 32 saddles came out over 4 kJ/mol lower. The largest fall in a barrier was 41 kJ/mol (13%). The reaction enthalpies moved by a mean of 0.1 kJ/mol (0.04%). That leaves out 1 whose repeat hadn't ended.", "products_less_reactants": {"enthalpy_at_298_K_kJ_per_mol": {"ωB97M-V": 27.6, "PBE0-D3(BJ)": 36.1, "r²SCAN-D4": 46.7, "ωB97M(2)": 34.4, "CCSD(T)": 29.4}, "agreement": "The 5 values agree on its sign. They span 19 kJ/mol, or 69% of ωB97M-V's.", "its_parts_kJ_per_mol": {"ωB97M-V electronic energy": 21.4, "spin–orbit shift": 0.0, "PBE0-D3(BJ) zero-point energy": 5.2, "heating to 298 K": 1.0}, "PBE0-D3(BJ)_entropy_at_298_K_J_per_mol_K": 115, "ωB97M-V_Gibbs_energy_at_1_bar_kJ_per_mol": {"298 K": -7, "500 K": -30, "700 K": -53}, "D3(BJ)_dispersion's_part_of_PBE0's_value_kJ_per_mol": 8.8}, "barrier": {"path": "One step, in the reactant's spin, in which a hydrogen moves from the centre to the ligand, which leaves. No other mechanism was searched, and one may be faster.", "search": "It's the lowest found in 32 tries with the learned potential OrbMol-v2, refined in ωB97M-V. It was followed downhill to both sides in ωB97M-V too.", "check_against_measurements": "This reaction counts as unchecked, as the check had too few cases like it. A check on 9 measured activation energies (of β-hydride elimination from alkyls of B, Al and Ga, and of the decay of SiH4, Si2H6 and GeH4) missed its marks, as only 5 gave a saddle in PBE0. With ωB97M-V added for such saddles, 9 of the same cases give one, and ωB97M-V is off by a mean of 10 kJ/mol (6.3%), and most on Si2H6, whose saddle lies under its products. Its changes between like molecules are 83% off, and too few are clear for a verdict.", "notes": ["PBE0-D3(BJ) gave no saddle here that could be followed down to both sides, so for this barrier the structures and vibrations of the saddle and the reactants are ωB97M-V's."], "from_the_separate_reactants_to_the_saddle_without_tunnelling": {"enthalpy_at_298_K_kJ_per_mol": {"ωB97M-V": 234.6, "PBE0-D3(BJ)": 211.9, "r²SCAN-D4": 195.5, "ωB97M(2)": 232.4, "CCSD(T)": 216.4}, "agreement": "The 5 values agree on its sign. They span 39 kJ/mol, or 17% of ωB97M-V's.", "its_parts_kJ_per_mol": {"ωB97M-V electronic energy": 242.0, "spin–orbit shift": 0.0, "ωB97M-V zero-point energy": -5.1, "heating to 298 K": -2.2}, "ωB97M-V_entropy_at_298_K_J_per_mol_K": -11, "ωB97M-V_Gibbs_energy_at_1_bar_kJ_per_mol": {"298 K": 238, "500 K": 240, "700 K": 241}, "D3(BJ)_dispersion's_part_of_PBE0's_value_kJ_per_mol": -0.8}, "saddle_in_ωB97M-V_with_PBE0's_charges_and_orders": {"imaginary_wavenumber_cm⁻¹": 874, "breaking": [{"bond": "Ga–H", "length_Å": 1.537, "order": 0.8}, {"bond": "Ga–C", "length_Å": 2.374, "order": 0.64}], "forming": [{"bond": "C–H", "length_Å": 1.947, "order": 0.13}], "moving_hydrogen's_intrinsic_charge_e": -0.04, "centre's_intrinsic_charge_e": 0.18, "atoms_Å": "Ga 0.000 0.000 0.000; H 0.007 1.450 -0.534; H 1.130 -1.039 0.089; C 2.927 -0.839 1.550; C 2.078 0.330 1.099; C 2.878 1.416 0.417; C 1.044 0.735 2.062; H 3.626 -0.518 2.332; H 3.520 -1.246 0.731; H 2.323 -1.649 1.960; H 3.742 1.699 1.034; H 3.274 1.079 -0.542; H 2.278 2.305 0.233; H -0.033 0.267 1.844; H 1.168 0.323 3.065; H 0.863 1.806 2.096"}}, "rates": {"method": "Transition-state theory for this one path, with no tunnelling or recrossing. It's capped where the step or its reverse would outrun the collisions of hard spheres 5 Å across. It's the forward rate alone, in the high-pressure limit, so a small molecule at a reactor's pressure can be far slower, and a surface far faster. The rates aren't checked against measurements, and an error of 10 kJ/mol changes one 8-fold at 300 °C. The methods share their entropies, whose error can be tenfold too, and isn't in the spread.", "200 °C": {"log10_of_the_rate_per_s": {"ωB97M-V": -13.4, "PBE0-D3(BJ)": -10.9, "r²SCAN-D4": -9.1, "ωB97M(2)": -13.2, "CCSD(T)": -11.4}, "spread_across_methods_in_powers_of_ten": 4.3, "in_ωB97M-V": {"set_by": "the saddle", "ΔH_kJ_per_mol": 233, "log10_of_the_prefactor_of_exp(−ΔH/RT)_per_s": 12.3}}, "300 °C": {"log10_of_the_rate_per_s": {"ωB97M-V": -8.8, "PBE0-D3(BJ)": -6.7, "r²SCAN-D4": -5.3, "ωB97M(2)": -8.6, "CCSD(T)": -7.2}, "spread_across_methods_in_powers_of_ten": 3.6, "in_ωB97M-V": {"set_by": "the saddle", "ΔH_kJ_per_mol": 233, "log10_of_the_prefactor_of_exp(−ΔH/RT)_per_s": 12.4}}, "400 °C": {"log10_of_the_rate_per_s": {"ωB97M-V": -5.6, "PBE0-D3(BJ)": -3.8, "r²SCAN-D4": -2.5, "ωB97M(2)": -5.4, "CCSD(T)": -4.2}, "spread_across_methods_in_powers_of_ten": 3.0, "in_ωB97M-V": {"set_by": "the saddle", "ΔH_kJ_per_mol": 232, "log10_of_the_prefactor_of_exp(−ΔH/RT)_per_s": 12.4}}}, "species": [{"species": "GaH2(tBu)", "name": "(tert-butyl)dihydridogallium", "formula": "C4H11Ga", "spin": "singlet", "starts_relaxed": {"by the learned potential": 24, "by DFT, until clearly higher": 1}, "in_PBE0-D3(BJ)": {"bonds_to_the_centre": [{"ligand": "H", "count": 2, "distances_Å": {"Ga–H": 1.563}, "bond_order": 0.94, "relaxed_force_constant_N_per_m": 217, "ligand's_intrinsic_charge_e": -0.16}, {"ligand": "tBu", "count": 1, "distances_Å": {"Ga–C": 1.985}, "bond_order": 0.83, "relaxed_force_constant_N_per_m": 209, "ligand's_intrinsic_charge_e": -0.25}], "angles_degrees": {"C–Ga–H": [119, 121], "H–Ga–H": [120]}, "centre's_charge_e": {"intrinsic": 0.57, "Bader": 1.2}, "dipole_moment_D": 0.7, "highest_filled_level_eV": -6.96, "orbital_gap_eV": 5.54, "zero_point_energy_kJ_per_mol": 349.6, "entropy_at_298_K_J_per_mol_K": 378, "strongest_harmonic_infrared_bands_[cm⁻¹,km/mol]": [[594, 92], [753, 208], [1942, 460], [3002, 145], [3106, 54]], "atoms_Å": "Ga 0.000 0.000 0.000; H -1.449 0.578 -0.086; H 0.553 -0.870 -1.175; C 1.933 -0.859 1.964; C 1.184 0.400 1.542; C 2.187 1.444 1.052; C 0.396 0.960 2.719; H 2.641 -0.627 2.771; H 2.506 -1.290 1.140; H 1.258 -1.632 2.342; H 2.890 1.697 1.857; H 2.781 1.082 0.208; H 1.702 2.377 0.750; H -0.328 0.239 3.107; H 1.073 1.219 3.545; H -0.154 1.865 2.450"}}, {"species": "GaH", "name": "gallium monohydride", "formula": "HGa", "spin": "singlet", "spins_tried": ["singlet", "triplet"], "starts_relaxed": {"by the learned potential": 14, "by DFT, until clearly higher": 2}, "in_PBE0-D3(BJ)": {"bonds_to_the_centre": [{"ligand": "H", "count": 1, "distances_Å": {"Ga–H": 1.674}, "bond_order": 0.96, "relaxed_force_constant_N_per_m": 145, "ligand's_intrinsic_charge_e": -0.2}], "centre's_charge_e": {"intrinsic": 0.2, "Bader": 0.51}, "dipole_moment_D": 0.47, "highest_filled_level_eV": -5.97, "orbital_gap_eV": 4.27, "zero_point_energy_kJ_per_mol": 9.4, "entropy_at_298_K_J_per_mol_K": 200, "strongest_harmonic_infrared_bands_[cm⁻¹,km/mol]": [[1572, 852]], "atoms_Å": "Ga 0.000 0.000 0.000; H -1.279 0.527 0.943"}}, {"species": "isobutane", "name": "isobutane", "formula": "C4H10", "smiles": "CC(C)C", "spin": "singlet"}], "run_times": ["search over shapes, conformers and spins, with the learned potential OrbMol-v2, 3 runs (2 to 16 atoms): 13 to 71 s each on 4 vCPUs (AMD EPYC).", "PBE0-D3(BJ) relaxations and vibrations, in the DFT code (16 atoms): 88 s on 8 vCPUs (AMD EPYC).", "single points in four functionals, with PBE0's charges and bond orders, in the DFT code, 3 runs (16 atoms): 70 to 112 s each on 8 vCPUs (AMD EPYC).", "PBE0-D3(BJ) relaxations and vibrations, in the DFT code, 2 runs (2 to 14 atoms): 22 to 44 s each on 4 vCPUs (AMD EPYC).", "single points in four functionals, with PBE0's charges and bond orders, in the DFT code, 2 runs (2 to 14 atoms): 22 to 52 s each on 4 vCPUs (AMD EPYC).", "CCSD(T) in a triple-zeta basis, and MP2 in a quadruple-zeta one, in the DFT code, 4 runs (14 to 16 atoms): 26 to 103 s each on 16 vCPUs (AMD EPYC).", "CCSD(T) in a triple-zeta basis, and MP2 in a quadruple-zeta one, in the DFT code (2 atoms): 5 s on 4 vCPUs (AMD EPYC).", "search for the saddle point, with the learned potential OrbMol-v2 (16 atoms): 278 s on 4 vCPUs (AMD EPYC).", "PBE0-D3(BJ) saddle search and vibrations, in the DFT code (16 atoms): 541 s on 8 vCPUs (AMD EPYC).", "ωB97M-V saddle search, relaxations and vibrations, in the DFT code (16 atoms): 722 s on 8 vCPUs (AMD EPYC)."]}